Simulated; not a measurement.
{"formula": "Zr3Ni2PdAl3", "space_group": "P-62m", "property": "relaxed structure and formation energy", "method": {"name": "r²SCAN", "program": "dft", "known_error": "On alloys and other crystals with few anions or none in our tests, it missed measured formation enthalpies by 0.05 eV per atom and volumes by 1.5% on average. Its competing phases and elements may have used any of our builds. Put on one zero, their energies agreed within 0.13 meV per atom in nine of ten, but about one magnetic run in fifty ended in another state."}, "notes": ["A learned potential took the relaxation's first steps, and DFT finished it. No distortion of lower symmetry was looked for, except any that an order of spins or orbitals brings, so the crystal may be unstable against one.", "The hull is built from a list of measured and predicted phases of these elements, in the same method. Most of those were relaxed by a learned potential and then loosely by DFT, which in a few left the potential's cell as it was.", "In our tests the cohesive energies of 22 transition metals missed by 0.4 eV per atom on average, and a compound carries its elements' errors in proportion.", "The states at the Fermi level are averaged over about 0.1 eV.", "Our list of phases has no other structure of this formula, so none was compared."], "values": {"formation_energy_eV_per_atom": -0.704, "energy_above_hull_meV_per_atom": 15, "cohesive_energy_eV_per_atom": 5.29, "band_gap_eV": 0.0, "states_at_fermi_level_per_eV_per_atom": 0.41, "unenhanced_sommerfeld_coefficient_mJ_per_K2_per_mol_of_atoms": 0.98, "density_g_per_cm3": 6.46, "volume_Å3_per_atom": 16.51, "magnetic_order": "none", "dimensions_of_bonding": 3, "is_polar": false, "nearest_neighbours_Å": {"Pd–Al": 2.53, "Ni–Al": 2.61, "Zr–Ni": 2.74}, "neighbours": {"Zr": "4 Ni at 2.74 Å, 6 Al (2 at 2.88 and 4 at 3.08 Å), 1 Pd at 2.88 Å and 6 Zr (2 at 3.53 and 4 at 3.64 Å)", "Ni": "3 Al at 2.61 Å and 6 Zr at 2.74 Å", "Pd": "6 Al at 2.53 Å and 3 Zr at 2.88 Å", "Al": "2 Pd at 2.53 Å, 2 Ni at 2.61 Å and 6 Zr (2 at 2.88 and 4 at 3.08 Å)"}, "shortest_distances_of_other_pairs_Å": {"Al–Al": 3.15, "Ni–Ni": 3.53, "Pd–Pd": 3.53}, "lowest_mixture_of_other_formulas": [{"formula": "ZrNiAl", "space_group": "P-62m", "share_of_atoms": 0.667, "formation_energy_eV_per_atom": -0.677, "structure_is_from": "the Materials Project"}, {"formula": "ZrPdAl", "space_group": "P-62c", "share_of_atoms": 0.333, "formation_energy_eV_per_atom": -0.801, "structure_is_by_analogy": true}], "energy_above_that_mixture_meV_per_atom": 15}, "structure": {"cell": {"a": 6.969, "c": 3.534}, "sites": [["Zr", "3f", 0.4134, 0, 0], ["Ni", "2d", "1/3", "2/3", 0.5], ["Pd", "1a", 0, 0, 0], ["Al", "3g", 0.7393, 0, 0.5]], "relaxed_in": "r²SCAN", "before_relaxation": {"source": "a calculated one from the Open Quantum Materials Database", "space_group": "P-62m", "cell": {"a": 6.977, "c": 3.557}, "sites": [["Zr", "3f", 0.4145, 0, 0], ["Ni", "2d", "1/3", "2/3", 0.5], ["Pd", "1a", 0, 0, 0], ["Al", "3g", 0.74, 0, 0.5]]}}, "notes_on_the_results": {"notes": ["The formation energy is relative to ω-Zr (lower in r²SCAN than its usual form), ferromagnetic fcc Ni, fcc Pd (ferromagnetic in r²SCAN, unlike the real metal; the moments lower that metal by about 10 meV per Pd atom) and fcc Al.", "No lower state came from starting with parallel or opposed spins."]}, "run_times": {"relaxation_and_ground_state": ["The learned potential PET-OMat, first guess at the structure, which DFT may not use (9 atoms): 10 s on 4 vCPUs (Intel Xeon).", "r²SCAN single point, 10 runs: from 12 s (9 atoms, 250 k-points, light settings) to 42 s (18 atoms, 5×5×5 k-mesh, spin-polarised, light settings) on 4 vCPUs (AMD EPYC), summing to 3.4 min.", "r²SCAN single point, 2 runs (18 atoms, 180 k-points, spin-polarised, light settings): 20 to 25 s each on 16 vCPUs (AMD EPYC).", "r²SCAN relaxation (9 atoms, 360 k-points, 7 steps): 31 s on 4 vCPUs (AMD EPYC).", "r²SCAN single point with band energies (9 atoms, 396 k-points, bands at 158 k-points): 11 s on 16 vCPUs (AMD EPYC).", "Together these used 31 vCPU-minutes."]}}